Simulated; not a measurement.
{"formula": "BaAl2O4", "space_group": "Ama2", "property": "Seebeck coefficient against doping and temperature", "of": {"carriers": "holes"}, "method": {"name": "Boltzmann equation at a constant relaxation time, on r²SCAN's bands with spin–orbit coupling", "program": "The DFT code and BoltzTraP2 26.3.1", "known_error": "In our only tests with gaps over 1 eV in r²SCAN, on three oxides and TiCoSb, whose gaps reach 2.2 eV, it fell short of all 14 measured coefficients, typically by a third. Our checks add no k-points between the lines that a note describes, so a value can occasionally be off by several times what they show, above all where many bands cross near an edge, as in a supercell."}, "notes": ["Each mass is that of one parabolic band with as many holes and the same conductivity or Seebeck coefficient.", "The values without an axis are for grains of all orientations side by side.", "While one sign of carrier conducts, the coefficient depends on how the relaxation time changes with energy, and not on its length. The second set of values has scattering in proportion to the density of states, which in doped crystals missed measurements by more, nearly always falling short, and sometimes had the wrong sign.", "Doping only moves the Fermi level in the static crystal's bands, which is crude at 10²¹ per cm³. Phonon drag and polarons are left out, and whether the crystal can be so doped or so heated isn't calculated.", "The remaining notes are on the crystal's structure and ground state.", "The gap in r²SCAN is typically 20 to 30% too narrow, by our tests."], "caution": "Some of these results are doubtful; see the notes after them.", "structure": {"cell": {"a": 8.808, "b": 9.124, "c": 5.172}, "sites": [["Ba", "4b", 0.25, 0.003, 0], ["Al", "8c", 0.0546, 0.3303, 0.0111], ["O", "4a", 0, 0, 0.6385], ["O", "4b", 0.25, 0.3181, 0.066], ["O", "8c", 0.0252, 0.3191, 0.6759]], "relaxed_in": "r²SCAN", "starting_structure": "a calculated one from the Open Quantum Materials Database"}, "values": {"net_doping_per_cm3": [1e+18, 1e+19, 1e+20, 1e+21], "seebeck_coefficient_microvolt_per_K": {"300 K": [594, 397, 210, 86], "600 K": [718, 520, 326, 159], "900 K": [785, 587, 390, 205]}, "seebeck_coefficient_with_scattering_by_density_of_states_microvolt_per_K": {"300 K": [530, 333, 145, -1], "600 K": [629, 430, 235, 65], "900 K": [696, 498, 302, 120]}, "seebeck_coefficient_by_axis_microvolt_per_K": {"a": {"300 K": [604, 407, 222, 108], "600 K": [742, 544, 350, 182], "900 K": [805, 607, 410, 221]}, "b": {"300 K": [584, 387, 197, 50], "600 K": [678, 480, 285, 107], "900 K": [740, 541, 344, 158]}, "c": {"300 K": [null, null, null, 63], "600 K": [null, null, null, null], "900 K": [null, null, null, null]}}, "conductivity_over_relaxation_time_1e18_per_ohm_m_s": {"300 K": [0.015, 0.15, 1.5, 10], "600 K": [0.011, 0.11, 1.0, 8.3], "900 K": [0.0077, 0.077, 0.75, 6.7]}, "conductivity_over_relaxation_time_by_axis_1e18_per_ohm_m_s": {"a": {"300 K": [0.024, 0.24, 2.3, 19], "600 K": [0.019, 0.19, 1.9, 17], "900 K": [0.015, 0.15, 1.5, 14]}, "b": {"300 K": [0.019, 0.19, 1.8, 10], "600 K": [0.011, 0.11, 1.0, 6.8], "900 K": [0.0063, 0.063, 0.61, 4.7]}, "c": {"300 K": [null, null, null, 1.8], "600 K": [null, null, null, null], "900 K": [null, null, null, null]}}, "fermi_level_below_the_valence_band_top_eV": {"300 K": [-0.11, -0.05, 0.01, 0.12], "600 K": [-0.3, -0.18, -0.06, 0.08], "900 K": [-0.52, -0.34, -0.16, 0.03]}, "conductivity_mass_in_electron_masses": {"300 K": [1.8, 1.8, 1.9, 2.7], "600 K": [2.7, 2.7, 2.8, 3.4], "900 K": [3.7, 3.7, 3.7, 4.2]}, "seebeck_mass_in_electron_masses": {"300 K": [2.2, 2.2, 2.3, 3.0], "600 K": [2.8, 2.8, 2.9, 3.3], "900 K": [3.2, 3.2, 3.2, 3.3]}, "highest_power_factor_over_relaxation_time_1e10_W_per_m_K2_s": {"300 K": null, "600 K": 21, "900 K": 28}, "doping_at_that_power_factor_per_cm3": {"300 K": null, "600 K": 1e+21, "900 K": 1e+21}, "seebeck_coefficient_at_that_power_factor_microvolt_per_K": {"300 K": null, "600 K": 159, "900 K": 205}, "with_a_coefficient_of_at_least_100_microvolt_per_K": {"highest_power_factor_over_relaxation_time_1e10_W_per_m_K2_s": {"300 K": null}, "doping_at_that_power_factor_per_cm3": {"300 K": null}, "seebeck_coefficient_at_that_power_factor_microvolt_per_K": {"300 K": null}}, "gap_of_these_bands_eV": 4.54}, "ground_state": {"method": "r²SCAN", "program": "dft", "energy_above_hull_meV_per_atom": 0, "magnetic_order": "none"}, "notes_on_the_results": {"notes": ["The bands have a gap of 4.54 eV, against a gap of 4.54 eV without spin–orbit coupling.", "Within 0.3 eV of their top, the valence bands have maxima at Γ (one valley) and at Γ (one valley, 0.22 eV lower).", "The sums count the calculated bands' states within 1.2 eV of the band edges, with BoltzTraP2's limit on the Fermi function's argument (fd._FD_XMAX) set to 60. For the second set, our script finds the mean squared velocity at each energy in bins of 0.005 meV, on up to eight randomly shifted k-meshes.", "BoltzTraP2 interpolated the bands from 407 k-points that symmetry leaves distinct, and misses further points near the edges by about 1 meV. The crystal's lattice planes lie up to 8.8 Å apart, so each k-point near a band edge was put on a line of 12 across the zone, at right angles to those planes. As a check, the sums were repeated with lines of half as many, and with a Fourier series that is smoother from one line to the next, each time with other random shifts. That changes the given tables of Seebeck coefficients and conductivities by 5% or less, with a coefficient's size taken as at least 86 μV/K and at most 500. Any that it changes by over 5%, or doesn't give, is null, as is an axis's coefficient wherever its conductivity is. So is any mass or power factor that rests on one, or itself changes by over 10%, or whose best doping isn't settled.", "The highest power factor is sought among the dopings of 10¹⁷ to 10²¹ per cm³ that give the coefficient the carriers' own sign, and leave the Fermi level within 0.5 eV of the gap. At 600 and 900 K it is still rising at one of those limits."]}, "run_times": {"this_property": ["r²SCAN+SOC single point with band energies, 3 runs (14 atoms, 48 k-points): from 22 s (bands at 29 k-points) to 71 s (bands at 91 k-points) on 16 vCPUs, summing to 1.9 min.", "r²SCAN+SOC single point with band energies, 2 runs (14 atoms, 48 k-points): 58 s (bands at 141 k-points) and 63 s (bands at 140 k-points) on 16 vCPUs (Intel Xeon).", "BoltzTraP2, band interpolation and Boltzmann transport, 3 runs (14 atoms, 20 bands): from 25 s to 35 s (both of those: 407 irreducible k-points) on 4 vCPUs (AMD EPYC), summing to 90 s.", "BoltzTraP2, band interpolation and search for valleys (14 atoms, 20 bands, 132 irreducible k-points): 3 s on 4 vCPUs (AMD EPYC).", "Together these used 69 vCPU-minutes."]}}